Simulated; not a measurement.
{"formula": "PdIr2F9", "space_group": "P321", "property": "Bader charges", "method": {"name": "r²SCAN, with Bader's analysis of the density", "program": "our DFT code", "known_error": "In our tests on over 100 crystals, our DFT code's and VASP's mean charges of an element differed by 0.01 e in the median, and by about 0.3 e at most, in perchlorates, where our DFT code's match a calculation with all the electrons."}, "notes": ["A Bader charge is not an oxidation state: in a salt it's usually smaller, and in an alloy it also counts how the atoms share the space.", "Our own script averages the atoms' charges, and gives any maximum of the density on a bond between two like atoms of a non-metal or metalloid to those atoms.", "Electrons between the atoms, as in an electride, count as an atom's unless the density has a maximum there.", "The values leave out spin–orbit coupling.", "The remaining notes are on the crystal's structure and ground state.", "Without a U, r²SCAN can turn an insulating oxide or halide with moments into a metal.", "The magnetic orders were compared without spin–orbit coupling, which is strong on Ir, and can change which is lowest.", "r²SCAN can give a metal moments that are too large, or that the real one lacks, and can choose the wrong order."], "caution": "The crystal's structure or ground state is in some doubt; see the notes after the results.", "values": {"mean_charges_e": {"Pd": 1.33, "Ir": 2.02, "F": -0.6}, "mean_basin_volumes_Å3": {"Pd": 16.4, "Ir": 12.8, "F": 13.4}}, "structure": {"cell": {"a": 5.054, "c": 7.383}, "sites": [["Pd", "1a", 0, 0, 0], ["Ir", "2d", "1/3", "2/3", 0.3462], ["F", "3f", 0.6547, 0, 0.5], ["F", "6g", 0.0353, 0.3502, 0.1912]], "relaxed_in": "r²SCAN", "starting_structure": "a calculated one, made by putting other elements into a structure from the Materials Project or the Crystallography Open Database and relaxing it with the learned potential PET-OMat"}, "ground_state": {"method": "r²SCAN", "program": "our DFT code", "energy_above_hull_meV_per_atom": 45, "magnetic_order": "ferromagnetic"}, "notes_on_the_results": {"notes": ["The remaining notes are on the crystal's structure and ground state.", "The Pd ions lie on a symmetry axis and, by a rough count from the net moment, may have their d level partly filled. Uniform strains that split it led to no clearly lower state, but no run started from a Jahn–Teller distortion that alternates from ion to ion. So r²SCAN could have missed a gap that needs such a distortion, or an order of the orbitals or charges.", "The ground state's Fermi level lies about 0.3 eV below a gap of about 0.6 eV, with 1 hole between them for every 12 atoms.", "Spin–orbit coupling takes the ground state's density of states at the Fermi level from 0.36 to 0.46 per eV per atom."]}, "run_times": {"this_property": ["Our DFT code, r²SCAN single point with Bader charges (12 atoms, 700 k-points, spin-polarised): 29 s on 16 vCPUs (AMD EPYC)."]}}